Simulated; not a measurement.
{"formula": "CaTiGe2O7", "space_group": "C2", "property": "effective masses", "method": {"name": "r²SCAN without spin–orbit coupling or phonons, as the bare bands' conductivity masses, averaged over each edge's carriers at 300 K", "program": "The DFT code and BoltzTraP2 26.3.1"}, "notes": ["A carrier's mass is the harmonic mean over directions.", "The distance to the next band is the least at one k-point, among the states within 0.1 eV of the edge.", "Coordinates of k are in the reciprocal axes of the conventional cell.", "The remaining notes are on the crystal's structure and ground state.", "In a wide-gap oxide of Ti, V, Nb, Ta, Mo or W, the gap in r²SCAN is typically 0 to 15% below the measured edge of absorption, by our tests."], "caution": "Some of these results are doubtful; see the notes after them.", "structure": {"cell": {"a": 6.869, "b": 8.44, "c": 4.776, "beta": 100.44}, "sites": [["Ca", "2a", 0, 0, 0], ["Ti", "2a", 0, 0.5968, 0], ["Ge", "4c", 0.2222, 0.2732, 0.4259], ["O", "2b", 0, 0.1869, 0.5], ["O", "4c", 0.1097, 0.7848, 0.2598], ["O", "4c", 0.1705, 0.4493, 0.2317], ["O", "4c", 0.2182, 0.6253, 0.8014]], "relaxed_in": "r²SCAN", "starting_structure": "a calculated one from the Alexandria database"}, "values": {"electron_mass_mₑ": 5.8, "electron_masses_by_direction_mₑ": {"at 23° from the normal to the ab plane": 3.8, "at 8° from [10−1]": 5.8, "along b": 12}, "electron_density_of_states_mass_mₑ": 7.9, "effective_density_of_conduction_states_at_300_K_per_cm3": 5.6e+20, "conduction_bottom_at": "near k = (0.46, 0, −0.56)", "distance_to_the_next_conduction_band_eV": 0.14, "hole_mass_mₑ": 3.2, "hole_masses_by_direction_mₑ": {"at 5° from [10−1]": 1.5, "at 15° from [101]": 7.7, "along b": 8.6}, "hole_density_of_states_mass_mₑ": 4.5, "effective_density_of_valence_states_at_300_K_per_cm3": 2.4e+20, "valence_top_at": "Γ", "distance_to_the_next_valence_band_eV": 0.25}, "ground_state": {"method": "r²SCAN", "program": "dft", "energy_above_hull_meV_per_atom": 29, "magnetic_order": "none"}, "notes_on_the_results": {"on_the_method": {"known_error": "We have no test on bands as narrow as its electrons' and holes', whose masses depend strongly on the functional, and whose real carriers often hop as small polarons."}}, "run_times": {"this_property": ["r²SCAN single point with band energies, 2 runs (11 atoms, 75 k-points): 10 s (bands at 1 k-point) and 31 s (bands at 125 k-points) on 4 vCPUs (AMD EPYC).", "r²SCAN single point with band energies, 4 runs (11 atoms, 75 k-points): from 10 s (bands at 184 k-points) to 19 s (bands at 320 k-points) on 16 vCPUs (AMD EPYC), summing to 63 s.", "BoltzTraP2, band interpolation and Boltzmann transport (11 atoms, 6 bands, 567 irreducible k-points): 10 s on 4 vCPUs (AMD EPYC).", "Together these used 20 vCPU-minutes."]}}